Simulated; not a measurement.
{"formula": "PbS", "space_group": "Cmcm", "property": "Seebeck coefficient against doping and temperature", "of": {"carriers": "electrons"}, "method": {"name": "Boltzmann equation at a constant relaxation time, on r²SCAN's bands with spin–orbit coupling and without rVV10", "program": "The DFT code and BoltzTraP2 26.3.1"}, "notes": ["BoltzTraP2 interpolated the bands from 579 k-points that symmetry leaves distinct, and misses further points near the edges by about 1 meV.", "Each mass is that of one parabolic band with as many electrons and the same conductivity or Seebeck coefficient. Those are of the electrons alone, and count the undoped crystal's own among them.", "The values without an axis are for grains of all orientations side by side.", "While one sign of carrier conducts, the coefficient depends on how the relaxation time changes with energy, and not on its length. The second set of values has scattering in proportion to the density of states, which in doped crystals missed measurements by more, nearly always falling short, and sometimes had the wrong sign.", "The highest power factor is sought among the dopings of 10¹⁷ to 10²¹ per cm³ that give the coefficient the carriers' own sign, and leave the Fermi level within 0.5 eV of the gap.", "Doping only moves the Fermi level in the static crystal's bands, which is crude at 10²¹ per cm³. Phonon drag and polarons are left out, and whether the crystal can be so doped or so heated isn't calculated.", "The remaining notes are on the crystal's structure and ground state.", "Without spin–orbit coupling, the gap in r²SCAN+rVV10 of a compound of Pb, Bi or Po can be far wider than the real one, as it is in PbTe and Bi₂Te₃.", "With spin–orbit coupling a gap in r²SCAN+rVV10 is usually too narrow, so it needn't be nearer the real one than the gap without."], "caution": "Some of these results are doubtful; see the notes after them.", "structure": {"cell": {"a": 4.131, "b": 11.734, "c": 4.258}, "sites": [["Pb", "4c", 0, 0.1275, 0.25], ["S", "4c", 0, 0.3562, 0.25]], "relaxed_in": "r²SCAN+rVV10", "starting_structure": "a calculated one from the Materials Project"}, "values": {"net_doping_per_cm3": [1e+18, 1e+19, 1e+20, 1e+21], "seebeck_coefficient_microvolt_per_K": {"300 K": [-506, -320, -160, -46], "600 K": [-630, -433, -244, -89], "900 K": [-654, -490, -295, -121]}, "seebeck_coefficient_with_scattering_by_density_of_states_microvolt_per_K": {"300 K": [-340, -161, -71, -25], "600 K": [-504, -310, -149, -54], "900 K": [-549, -396, -214, -85]}, "seebeck_coefficient_by_axis_microvolt_per_K": {"a": {"300 K": [-448, -265, -128, -47], "600 K": [-594, -399, -219, -91], "900 K": [-559, -472, -283, -130]}, "b": {"300 K": [-554, -359, -173, -47], "600 K": [-645, -447, -253, -90], "900 K": [-691, -496, -300, -120]}, "c": {"300 K": [-473, -290, -149, -43], "600 K": [-616, -420, -235, -85], "900 K": [-616, -481, -288, -118]}}, "conductivity_over_relaxation_time_1e18_per_ohm_m_s": {"300 K": [0.11, 1.1, 10, 74], "600 K": [0.092, 0.91, 8.8, 71], "900 K": [0.084, 0.81, 7.9, 68]}, "conductivity_over_relaxation_time_by_axis_1e18_per_ohm_m_s": {"a": {"300 K": [0.08, 0.73, 5.0, 27], "600 K": [0.045, 0.44, 3.9, 27], "900 K": [0.038, 0.35, 3.3, 26]}, "b": {"300 K": [0.16, 1.7, 18, 150], "600 K": [0.17, 1.7, 17, 140], "900 K": [0.16, 1.5, 15, 130]}, "c": {"300 K": [0.093, 0.88, 6.9, 48], "600 K": [0.064, 0.64, 5.9, 45], "900 K": [0.057, 0.54, 5.2, 43]}}, "undoped_seebeck_coefficient_microvolt_per_K": {"600 K": -2, "900 K": -42}, "undoped_seebeck_coefficient_with_scattering_by_density_of_states_microvolt_per_K": {"600 K": 198, "900 K": 105}, "undoped_seebeck_coefficient_by_axis_microvolt_per_K": {"a": {"600 K": 602, "900 K": 447}, "b": {"600 K": -1039, "900 K": -769}, "c": {"600 K": 346, "900 K": 236}}, "undoped_conductivity_over_relaxation_time_1e18_per_ohm_m_s": {"600 K": 0.00033, "900 K": 0.023}, "undoped_conductivity_over_relaxation_time_by_axis_1e18_per_ohm_m_s": {"a": {"600 K": 0.00035, "900 K": 0.023}, "b": {"600 K": 0.00032, "900 K": 0.024}, "c": {"600 K": 0.00034, "900 K": 0.022}}, "undoped_carriers_of_each_sign_per_cm3": {"600 K": 1800000000000000.0, "900 K": 1.5e+17}, "fermi_level_above_the_conduction_band_bottom_eV": {"300 K": [-0.06, 0.0, 0.08, 0.25], "600 K": [-0.22, -0.1, 0.03, 0.23], "900 K": [-0.4, -0.22, -0.03, 0.22]}, "conductivity_mass_in_electron_masses": {"300 K": [0.25, 0.26, 0.28, 0.38], "600 K": [0.31, 0.31, 0.32, 0.4], "900 K": [0.35, 0.35, 0.36, 0.42]}, "seebeck_mass_in_electron_masses": {"300 K": [1.1, 1.2, 1.4, 1.5], "600 K": [1.4, 1.5, 1.5, 1.6], "900 K": [1.5, 1.5, 1.5, 1.5]}, "highest_power_factor_over_relaxation_time_1e10_W_per_m_K2_s": {"300 K": 26, "600 K": 66, "900 K": 100}, "doping_at_that_power_factor_per_cm3": {"300 K": 2e+20, "600 K": 4e+20, "900 K": 6e+20}, "seebeck_coefficient_at_that_power_factor_microvolt_per_K": {"300 K": -129, "600 K": -146, "900 K": -158}, "gap_of_these_bands_eV": 1.07}, "ground_state": {"method": "r²SCAN+rVV10", "program": "dft", "energy_above_hull_meV_per_atom": 19, "magnetic_order": "none"}, "notes_on_the_results": {"notes": ["The undoped crystal's own electrons and holes change the coefficient by 10 μV/K or more up to 10¹⁸ per cm³ at 900 K, and the second set's often at heavier doping and lower temperature too. Those values hang on the gap, and on giving electrons and holes the same relaxation time. r²SCAN usually makes a gap too narrow. HSE06 gives these bands a gap of 1.29 eV.", "The bands have a gap of 1.07 eV, against a gap of 1.36 eV without spin–orbit coupling.", "Within 0.3 eV of their bottom, the conduction bands have minima at a point near k = (0, 1, 0.36) (2 valleys), at a point near k = (0.42, 1, 0) (2 valleys, 0.04 eV higher), at the zone-boundary point k = (0, 1, 0) (one valley, 0.05 eV higher), at a point near k = (0.41, 0.01, 0) (2 valleys, 0.10 eV higher) and further off at other points. Here k is in the reciprocal axes of the conventional cell. Valleys with a barrier of under 15 meV between them count as one.", "The undoped values hang on the gap, and the coefficient above all on the assumption that electrons and holes have the same relaxation time. At 600 and 900 K the two sets disagree even in its sign, so the bands alone don't settle it. At 600 K they hold only for a perfect crystal, since a real one's defects can outnumber so few carriers. At 600 K the coefficient can be tens of μV/K off, since the sums count no state over 18 kT from the Fermi level. At 300 K the gap is too wide for the sums to give them.", "The remaining notes are on the crystal's structure and ground state.", "The crystal lies 19 meV per atom above another structure of this formula, a measured one (COD 9013402) in space group Fm-3m."], "on_the_method": {"known_error": "In our only tests with gaps over 1 eV in r²SCAN, on three oxides and TiCoSb, whose gaps reach 2.2 eV, it fell short of all 14 measured coefficients, typically by a third."}}, "run_times": {"this_property": ["r²SCAN single point, 2 runs (4 atoms): 4 s (420 k-points) and 5 s (120 k-points) on 4 vCPUs (AMD EPYC).", "r²SCAN single point with band energies, 4 runs (4 atoms, 120 k-points): from 4 s (bands at 21 k-points) to 7 s (bands at 116 k-points) on 4 vCPUs (AMD EPYC), summing to 21 s.", "r²SCAN+SOC single point with band energies, 3 runs (4 atoms, 120 k-points): from 7 s (bands at 80 k-points) to 12 s (bands at 286 k-points) on 16 vCPUs (AMD EPYC), summing to 29 s.", "BoltzTraP2, band interpolation and Boltzmann transport (4 atoms, 5 bands, 579 irreducible k-points): 9 s on 4 vCPUs (AMD EPYC).", "BoltzTraP2, band interpolation and search for valleys (4 atoms, 5 bands, 579 irreducible k-points): 5 s on 4 vCPUs (AMD EPYC).", "Together these used 11 vCPU-minutes."]}}